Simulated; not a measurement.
{"formula": "KNa4SnSb3", "space_group": "P2_1/c", "property": "effective masses", "method": {"name": "r²SCAN+rVV10 without spin–orbit coupling or phonons, as the bare bands' conductivity masses, averaged over each edge's carriers at 300 K", "program": "The DFT code and BoltzTraP2 26.3.1", "known_error": "In our tests against HSE06 with spin–orbit coupling, r²SCAN's mean masses were 8% off for the electrons of 12 semiconductors and 13% off for the holes of nine, which were mostly too light."}, "notes": ["A carrier's mass is the harmonic mean over directions.", "The distance to the next band is the least at one k-point, among the states within 0.1 eV of the edge.", "Spin–orbit coupling on its heavy atoms can change the masses markedly.", "Coordinates of k are in the reciprocal axes of the conventional cell.", "The remaining notes are on the crystal's structure and ground state.", "Without spin–orbit coupling, a narrow gap in r²SCAN+rVV10 of a compound of Sb, Te, Hg or Tl can be too wide as well as too narrow.", "With spin–orbit coupling a gap in r²SCAN+rVV10 is usually too narrow, so it needn't be nearer the real one than the gap without."], "caution": "Some of these results are doubtful; see the notes after them.", "values": {"electron_mass_mₑ": 0.75, "electron_masses_by_direction_mₑ": {"along b": 0.41, "at 5° from the normal to the ab plane": 0.84, "at 5° from a": 2.5}, "electron_density_of_states_mass_mₑ": 1.3, "effective_density_of_conduction_states_at_300_K_per_cm3": 3.9e+19, "conduction_bottom_at": "near k = (0, 0.43, 0)", "distance_to_the_next_conduction_band_eV": 0.0, "hole_mass_mₑ": 0.74, "hole_masses_by_direction_mₑ": {"along b": 0.35, "at 17° from a": 1.3, "at 17° from the normal to the ab plane": 2.5}, "hole_density_of_states_mass_mₑ": 1.0, "effective_density_of_valence_states_at_300_K_per_cm3": 2.5e+19, "valence_top_at": "Γ", "distance_to_the_next_valence_band_eV": 0.0}, "structure": {"cell": {"a": 9.113, "b": 8.237, "c": 17.21, "beta": 121.56}, "sites": [["K", "4e", 0.0905, 0.0225, 0.4128], ["Na", "4e", 0.1614, 0.1629, 0.082], ["Na", "4e", 0.1702, 0.6268, 0.7414], ["Na", "4e", 0.2272, 0.5489, 0.4066], ["Na", "4e", 0.4304, 0.5074, 0.2584], ["Sn", "4e", 0.4799, 0.1528, 0.4098], ["Sb", "4e", 0.1656, 0.2399, 0.7606], ["Sb", "4e", 0.2311, 0.7117, 0.585], ["Sb", "4e", 0.4864, 0.201, 0.5775]], "relaxed_in": "r²SCAN+rVV10", "starting_structure": "a calculated one from the Materials Project"}, "ground_state": {"method": "r²SCAN+rVV10", "program": "dft", "energy_above_hull_meV_per_atom": 3, "magnetic_order": "none"}, "notes_on_the_results": {"notes": ["A check of the slopes at some points suggests that the interpolation makes the electrons about 10% too light.", "The remaining notes are on the crystal's structure and ground state.", "The ground state's band edges weren't searched for again with spin–orbit coupling, so its gap with that may be too wide."]}, "run_times": {"this_property": ["r²SCAN+rVV10 single point with band energies, 7 runs (36 atoms, 24 k-points): from 13 s (bands at 1 k-point) to 2.5 min (bands at 320 k-points) on 16 vCPUs (AMD EPYC), summing to 10 min.", "BoltzTraP2, band interpolation and Boltzmann transport (36 atoms, 10 bands, 642 irreducible k-points): 10 s on 4 vCPUs (Intel Xeon).", "Together these used 2.8 vCPU-hours."]}}